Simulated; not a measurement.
{"formula": "BiRhCl6", "space_group": "C2", "property": "electric field gradients and quadrupole couplings", "method": {"name": "r²SCAN+rVV10", "program": "dft", "known_error": "In our tests on 74 crystals, 83 quadrupole couplings of various elements lay typically 10% from the measured ones, and within 25% four times in five, though small ones can be far off."}, "notes": ["The gradients are for atoms at rest. Vzz is the tensor's principal value of largest size. A coupling is the size of eQVzz/h, for the isotope's tabulated quadrupole moment Q (Stone, IAEA, INDC(NDS)-0833, 2021, and for Bi arXiv:2503.19488). A site's number counts its element's sites in the structure's order. The gradients are calculated with harder PAW data than usual, which can change the gradients at elements other than Bi by about a tenth.", "Spin–orbit coupling is left out, which can move the gradients at and beside Bi. In our tests it moved some heavy elements' by next to nothing, and Bi's in Bi₂Se₃ by over half.", "The remaining notes are on the crystal's structure and ground state.", "In our tests on compounds of Rh, Ir, Pd, Pt or Au with oxygen or a halogen, the gap in r²SCAN+rVV10 was typically 30 to 50% narrower than HSE06's, which may itself be too wide."], "caution": "Some of these results are doubtful; see the notes after them.", "values": {"sites": {"Bi": {"Vzz_1e21_V_per_m2": 14.3, "asymmetry": 0.27, "Vzz_axis": "at 64° to its shortest bond (to Cl)", "isotope": "209Bi", "quadrupole_coupling_size_MHz": 145, "highest_NQR_line_MHz": 24.1}, "Rh": {"Vzz_1e21_V_per_m2": -1.04, "asymmetry": 0.91}, "Cl1": {"Vzz_1e21_V_per_m2": -15.9, "asymmetry": 0.88, "isotope": "35Cl", "quadrupole_coupling_size_MHz": 31.3, "highest_NQR_line_MHz": 17.6}, "Cl2": {"Vzz_1e21_V_per_m2": -15.3, "asymmetry": 0.91, "isotope": "35Cl", "quadrupole_coupling_size_MHz": 30.3, "highest_NQR_line_MHz": 17.1}, "Cl3": {"Vzz_1e21_V_per_m2": -15.4, "asymmetry": 0.98, "isotope": "35Cl", "quadrupole_coupling_size_MHz": 30.5, "highest_NQR_line_MHz": 17.5}}}, "structure": {"cell": {"a": 6.492, "b": 11.28, "c": 6.155, "beta": 110.61}, "sites": [["Bi", "2a", 0, 0, 0], ["Rh", "2a", 0, 0.332, 0], ["Cl", "4c", 0.2179, 0.3288, 0.7652], ["Cl", "4c", 0.2229, 0.4792, 0.2448], ["Cl", "4c", 0.2283, 0.1882, 0.2482]], "relaxed_in": "r²SCAN+rVV10", "starting_structure": "a calculated one from the Open Quantum Materials Database"}, "ground_state": {"method": "r²SCAN+rVV10", "program": "dft", "energy_above_hull_meV_per_atom": 40, "magnetic_order": "none"}, "notes_on_the_results": {"notes": ["By Löwdin's projections, Bi's p orbital along the axis of Vzz holds 0.57 electrons, and the two across it 0.62 each on average. These counts move charge from anions to cations, so they compare only between sites with like neighbours, and to about 0.03 electron. In our tests an imbalance of under 0.2 electron followed the gradient poorly.", "Where the asymmetry is near 1, Vzz's sign and axis say little."]}, "run_times": {"this_property": ["r²SCAN+rVV10 single point with electric field gradients (8 atoms, 192 k-points, 800 eV cutoff): 1.7 min on 4 vCPUs (Intel Xeon).", "r²SCAN+rVV10 single point (8 atoms, 192 k-points): 44 s on 4 vCPUs (Intel Xeon).", "Together these used 9.7 vCPU-minutes."]}}